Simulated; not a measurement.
{"formula": "NaYS2", "space_group": "R-3m", "property": "quasiparticle band gap", "method": {"name": "G₀W₀ from r²SCAN, without phonons or spin–orbit coupling, but for the values that name the coupling", "program": "dft", "known_error": "In our tests on 44 semiconductors without heavy atoms, none an oxide, G₀W₀ from r²SCAN missed the measured band gap by 0.15 eV on average, and was more often too wide."}, "notes": ["For the gap with spin–orbit coupling, each band edge is moved as the coupling moves it in r²SCAN.", "Excitons absorb light below this gap: by some tens of meV in a covalent semiconductor, by up to several tenths of an eV in an oxide, and by 1 to 4 eV where molecular ions or separate groups, such as NO₂⁻ or VO₄³⁻, hold them.", "The DFT code gives the quasiparticle levels, and our own scripts extrapolate them in plane waves and k-points and interpolate them onto a denser mesh of k-points.", "Coordinates of k are in the reciprocal axes of the conventional cell."], "caution": "Some of these results are doubtful; see the notes after them.", "values": {"band_gap_eV": 4.02, "gap_type": "indirect", "valence_top_at": "Γ", "conduction_bottom_at": "zone-boundary point k = (0, 0.5, 1)", "least_direct_gap_eV": 4.91, "least_direct_gap_at": "zone-boundary point k = (0, 0.5, 1)", "numerical_error_eV": 0.06, "quasiparticle_weight_at_valence_top": 0.78, "quasiparticle_weight_at_conduction_bottom": 0.81, "gap_between_the_same_states_in_r²SCAN_eV": 2.71, "gap_between_the_same_states_with_bare_exchange_eV": 9.7, "band_gap_with_spin_orbit_eV": 3.98, "least_direct_gap_with_spin_orbit_eV": 4.88}, "measured": ["Measured on NaYS2 (R-3m): band gap 4.01 eV (doped, band edge in photoluminescence excitation).", "Measured on NaYS2 (R-3m): optical gap 4.01 eV (at room temperature, from photoluminescence excitation spectra, on an Eu-doped single crystal)."], "structure": {"cell": {"a": 3.976, "c": 19.862}, "sites": [["Na", "3a", 0, 0, 0], ["Y", "3b", 0, 0, 0.5], ["S", "6c", 0, 0, 0.2428]], "relaxed_in": "r²SCAN", "starting_structure": "a measured one from the Crystallography Open Database"}, "ground_state": {"method": "r²SCAN", "program": "dft", "energy_above_hull_meV_per_atom": 0, "band_gap_eV": 2.71, "magnetic_order": "none"}, "notes_on_the_results": {"notes": ["Those differ slightly, which adds to the error of any difference between the runs, and can by itself fail a check.", "On 128 k-points, with the screening and the empty bands cut off at 100 eV, G₀W₀'s gap is an unconverged 3.86 eV. Extrapolating the mesh, from 32 and 128 points, changes that by +0.01 eV. Extrapolating the basis, by runs with harder PAW files and cutoffs of up to 400 eV on a coarser mesh, and by a remainder that is fitted to higher cutoffs in small cells, changes it by +0.15 eV. The numerical error is about ±0.06 eV, mostly from the basis.", "The remaining notes are on the crystal's structure and ground state.", "Learned potentials relaxed some other structures of this formula and put them higher, and DFT didn't calculate them, so one may still be lower."]}, "run_times": {"this_property": ["G₀W₀@r²SCAN quasiparticle energies with their ground state, 3 runs (4 atoms, 222 bands, 100 eV screening cutoff): from 8 s (4 k-points) to 30 s (128 k-points) on 4 vCPUs (Intel Xeon), summing to 48 s.", "G₀W₀@r²SCAN quasiparticle energies with their ground state, 3 runs (4 atoms, 4 k-points): from 24 s (452 bands, 165 eV screening cutoff) to 6.4 min (1,663 bands, 400 eV screening cutoff) on 4 vCPUs (Intel Xeon), summing to 7.8 min.", "r²SCAN single point with band energies (4 atoms, 108 k-points, bands at 16 k-points): 4 s on 4 vCPUs (Intel Xeon).", "r²SCAN+SOC single point with band energies (4 atoms, 108 k-points, with a search for the band edges over many further k-points): 4 s on 16 vCPUs (AMD EPYC).", "Together these used 36 vCPU-minutes."]}}